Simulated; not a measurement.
{"stack_from_the_bottom_up": "W(110) | TiAl(101)", "subject": "The electrical resistance and the adhesion of a clean, sharp join of two conductors, as at the floor of a via in a chip's wiring.", "series": ["Sharp joins with W(110) (what changes is the other conductor, and with it the match of the lattices)", "Sharp joins with TiAl(101) (what changes is the other conductor, and with it the match of the lattices)"], "method": {"structure": "Plane-wave PAW r²SCAN in our DFT code, at 0 K, with a smooth cutoff centred on 450 eV and no spin–orbit coupling. The slab has 120 atoms and 84 Å², with vacuum beyond it and a dipole correction. Its crystals share one plane lattice, at which each bulk was relaxed along the normal. Each lead's outer planes keep that bulk's spacing, and the upper ones move as one block. The rest was relaxed with 10 k-points in the plane and 0.2 eV of Gaussian smearing, with spin. The candidate forms were ranked without spin, and only the lowest few were tried with it.", "search": "The learned potentials PET-MAD-XS and PET-MAD proposed forms, in 360 relaxations and short anneals. Those varied each crystal's translation and twin, and the number of each lead's atoms at its face (by whole formula units), which come from or go to its bulk. 2 of 2 independent searches ended within 0.01 J/m² of PET-MAD's lowest. r²SCAN relaxed 3 forms, and the lowest that kept both leads' crystals whole is given, whose start PET-MAD had put 0.04 J/m² over its own. The faces, their terminations and orientation, and the repeat were chosen, and not searched. The interfaces were kept sharp, so mixing and reaction weren't tried.", "resistance": "Landauer transmission at zero bias between two semi-infinite perfect crystals, from plane-wave PAW DFT in our DFT code, in r²SCAN, PBEsol, LAK (the meta-GGA of Lebeda, Aschebrock and Kümmel) and PBEsol+SOC (with spin–orbit coupling), all on one structure. The junction's potential comes from a slab of 228 atoms, with about 15 Å or more of each crystal, k-points that span 38 Å or more, a Gaussian smearing of 0.1 eV and no search for lower electronic states. Each crystal's potential comes from a bulk run of its own. The plane waves fade out smoothly around 360 eV in r²SCAN, 330 eV in PBEsol, 570 eV in LAK and 330 eV in PBEsol+SOC. The conductance per area, G, is averaged over the electrons' energies at 300 K, with the atoms at rest, and is summed over 56 inequivalent k-points in r²SCAN, on a fixed mesh of 18×6. With G₁ and G₂ the perfect crystals' ballistic conductances, the specific resistance is 1/G − (1/G₁ + 1/G₂)/2, a formula that takes the arriving electrons' directions to be randomised. 1 fΩ m² is 10⁻¹⁵ Ω m².", "adhesion": "The work of adhesion parts two materials. A bare lead is left with a perfect, pure face, for which any atoms come from or go to its bulk. Each half keeps the stack's plane lattice, and was shaken and relaxed by r²SCAN, with no search for reconstructions. The energies are single points with 22 k-points and 0.15 eV of smearing, extrapolated to none, each with a search for lower electronic states, which tries other magnetic orders in r²SCAN only. PBEsol and RPBE use r²SCAN's structures, scaled evenly to their own mean volume of the two leads."}, "checks_and_errors": {"resistance": "This method missed its lab check. On sharp joins of 27 pairs of elemental metals, the main method differed from the resistances measured in cold, mostly sputtered multilayers by a factor of 1.8 on average, with 16 too high, and several off by over threefold. A magnet counted by a quarter of the sum of its two spins' resistances. Without the 4 pairs that mix most in those samples the mean factor was 1.6. Where two pairs' measurements differ by over 75%, it ordered them rightly 83% of the time. Through a layer of h-BN it was many orders of magnitude under the one measurement, whose transferred sheet may not have been in clean contact. We found no usable measurement for a conducting liner, a residue or a compound's join. As a second code, SIESTA with TBtrans repeated 88 of our smaller junctions in PBEsol, on the same structures and by the same formula. Of those, 53 had a liner or residue, and 81 were drawn at random. It gave no result on 2 more. It hadn't finished 2 more. Our DFT code's whole resistance differed from SIESTA's by a median 1.9%, and by at most 17%.", "adhesion": "Works of adhesion missed our lab check, on 12 similar pairs, nearly all with Cu. Clean cells at 0 K differed from the measurements, most of which were made hot, by 99% of their size on average (10 too high).", "our_tests_of_these_stacks": "In 12 stacks, longer leads with refined k-points moved the resistance by under 4%, but by 9% through graphene. In eight, denser k-points moved the work by under 1%. Relaxing 4 Å more of each lead moved the work by up to 3%, and the resistance by up to 4% in six joins and by 5, 9 and 21% through three crystalline films. In 12 joins drawn at random, a search of twice the effort from another seed found a form over 0.01 J/m² lower once, by 0.02 J/m². Another orientation can change both values far more. ", "limits": "A real join is often rough, mixed or contaminated. A small repeat has no widely spaced misfit dislocations, and fixes the crystals' orientation and strain."}, "layers_in_r²SCAN": {"lower W": {"crystal": "bcc", "surface_cells": 12, "principal_strains_in_the_plane_percent": [1.2, -2.3], "strain_along_the_normal_percent": 0.4}, "upper TiAl": {"crystal": "L10", "surface_cells": 6, "principal_strains_in_the_plane_percent": [2.4, -1.2], "strain_along_the_normal_percent": 0.0, "least_angle_between_its_closest_rows_and_those_of_the_crystal_below_deg": 0}, "atoms_added_to_the_lower_and_the_upper_lead's_perfect_face": [0, 0]}, "resistance": {"by_method": {"r²SCAN": {"specific_resistance_fOhm_m2": 1.68, "conductance_per_fOhm_m2": 0.345, "perfect_crystal's_ballistic_conductance_per_fOhm_m2": {"lower W": 0.815, "upper TiAl": 0.83}, "percent_of_channels_reflected": {"lower W": 57.7, "upper TiAl": 58.4}, "percent_that_must_reflect_for_want_of_a_channel_at_the_same_wavevector_of_this_cell": {"lower W": 13.0, "upper TiAl": 15.0}, "change_in_the_resistance_on_every_other_k_point_percent": -1.6}, "PBEsol": {"specific_resistance_fOhm_m2": 1.61, "conductance_per_fOhm_m2": 0.3658, "perfect_crystal's_ballistic_conductance_per_fOhm_m2": {"lower W": 0.904, "upper TiAl": 0.87}, "percent_of_channels_reflected": {"lower W": 59.5, "upper TiAl": 58.0}, "percent_that_must_reflect_for_want_of_a_channel_at_the_same_wavevector_of_this_cell": {"lower W": 15.0, "upper TiAl": 12.0}, "change_in_the_resistance_on_every_other_k_point_percent": -1.0}, "LAK": {"specific_resistance_fOhm_m2": 1.8, "conductance_per_fOhm_m2": 0.3216, "perfect_crystal's_ballistic_conductance_per_fOhm_m2": {"lower W": 0.713, "upper TiAl": 0.819}, "percent_of_channels_reflected": {"lower W": 54.9, "upper TiAl": 60.7}, "percent_that_must_reflect_for_want_of_a_channel_at_the_same_wavevector_of_this_cell": {"lower W": 8.0, "upper TiAl": 20.0}, "change_in_the_resistance_on_every_other_k_point_percent": -2.3}, "PBEsol+SOC": {"specific_resistance_fOhm_m2": 1.78, "conductance_per_fOhm_m2": 0.332, "perfect_crystal's_ballistic_conductance_per_fOhm_m2": {"lower W": 0.759, "upper TiAl": 0.866}, "percent_of_channels_reflected": {"lower W": 56.2, "upper TiAl": 61.7}, "percent_that_must_reflect_for_want_of_a_channel_at_the_same_wavevector_of_this_cell": {"lower W": 10.0, "upper TiAl": 21.0}, "change_in_the_resistance_on_every_other_k_point_percent": 3.7}}, "range_across_methods_as_percent_of_their_mean": 11.2, "what_it_adds_to_a_via_of_10_by_10_nm_in_r²SCAN_ohm": 16.8, "specific_resistance_if_the_join_scattered_every_electron_at_random_from_r²SCAN's_leads_fOhm_m2": 1.22, "spin": "These resistances are without spin. "}, "adhesion": {"lower W | upper TiAl": {"work_of_adhesion_J_m2": {"r²SCAN": 4.55, "PBEsol": 4.89, "RPBE": 4.08}, "work_functions_of_the_parted_faces_in_r²SCAN_eV": {"lower half": 4.87, "upper half": 4.29}}}, "other_low_forms": [{"r²SCAN_energy_over_the_given_form_J_m2": 0.002, "r²SCAN_specific_resistance_fOhm_m2": 1.68}], "with_copper_for_comparison": {"Cu(111) | W(110)": {"specific_resistance_fOhm_m2": {"r²SCAN": 3.02, "PBEsol": 2.52, "LAK": 4.1, "PBEsol+SOC": 2.96}, "work_of_adhesion_J_m2": {"r²SCAN": 3.84, "PBEsol": 4.06, "RPBE": 3.1}}, "Cu(111) | TiAl(101)": {"specific_resistance_fOhm_m2": {"r²SCAN": 1.11, "PBEsol": 1.1, "LAK": 1.11}, "work_of_adhesion_J_m2": {"r²SCAN": 2.8, "PBEsol": 3.14, "RPBE": 2.27}, "notes": ["These resistances are without spin. "]}}, "bonds_and_charges_in_r²SCAN": {"lower W | upper TiAl": {"spacing_of_the_two_first_layers_A": 2.27, "their_ranges_of_heights_A": [0.1, 0.21], "pairs_of_the_two_materials": {"W-Al": {"shortest_A": 2.67, "within_3.19_A": {"per_nm2": 23.7, "mean_A": 2.86}}, "W-Ti": {"shortest_A": 2.7, "within_3.48_A": {"per_nm2": 23.7, "mean_A": 2.92}}}, "atoms_at_the_interface": {"lower W": {"W": {"atoms": 12, "mean_bader_charge_e": -0.51, "mean_hirshfeld_moment_muB": 0.0}}, "upper TiAl": {"Ti": {"atoms": 6, "mean_bader_charge_e": 0.93, "mean_hirshfeld_moment_muB": 0.15}, "Al": {"atoms": 6, "mean_bader_charge_e": 0.1, "mean_hirshfeld_moment_muB": -0.01}}}}, "the leads' deeper relaxed planes": {"lower W": {"W": {"atoms": 24, "mean_bader_charge_e": 0.01, "mean_hirshfeld_moment_muB": 0.0}}, "upper TiAl": {"Ti": {"atoms": 12, "mean_bader_charge_e": 0.77, "mean_hirshfeld_moment_muB": -0.45}, "Al": {"atoms": 12, "mean_bader_charge_e": -0.78, "mean_hirshfeld_moment_muB": -0.02}}}, "net_bader_charge_e_per_nm2": {"lower W": -7.1, "upper TiAl": 7.1}}, "notes": ["r²SCAN found moments of up to 1.5 μB in the stack and 1.5 μB in the upper half, counting the slab's far faces.", "RPBE found moments of up to 1.0 μB in the stack and 1.2 μB in the upper half, counting the slab's far faces.", "PBEsol found moments of up to 0.6 μB in the upper half, counting the slab's far faces."], "structure": {"about": "The relaxed slab. Its first 24 atoms and its next 24 are perfect crystal, which the lower and the upper lead continue.", "cell_A": [[5.5565, 0.0, 0.0], [0.0, 15.1735, 0.0], [0.0, 0.0, 34.0]], "atoms_A": [["W", 3.704, 5.058, 8.75], ["W", 2.778, 7.587, 8.75], ["W", 1.852, 10.116, 8.75], ["W", 0.926, 12.645, 8.75], ["W", 0.0, 0.0, 8.75], ["W", 4.63, 2.529, 8.75], ["W", 0.926, 5.058, 8.75], ["W", 0.0, 7.587, 8.75], ["W", 4.63, 10.116, 8.75], ["W", 3.704, 12.645, 8.75], ["W", 2.778, 0.0, 8.75], ["W", 1.852, 2.529, 8.75], ["W", 4.63, 6.322, 6.5], ["W", 3.704, 8.851, 6.5], ["W", 2.778, 11.38, 6.5], ["W", 1.852, 13.909, 6.5], ["W", 0.926, 1.264, 6.5], ["W", 0.0, 3.793, 6.5], ["W", 1.852, 6.322, 6.5], ["W", 0.926, 8.851, 6.5], ["W", 0.0, 11.38, 6.5], ["W", 4.63, 13.909, 6.5], ["W", 3.704, 1.264, 6.5], ["W", 2.778, 3.793, 6.5], ["Ti", 1.402, 7.337, 24.735], ["Ti", 1.402, 2.279, 24.735], ["Ti", 1.402, 12.394, 24.735], ["Ti", 4.18, 7.337, 24.735], ["Ti", 4.18, 2.279, 24.735], ["Ti", 4.18, 12.394, 24.735], ["Al", 2.791, 9.865, 24.735], ["Al", 2.791, 4.808, 24.735], ["Al", 2.791, 14.923, 24.735], ["Al", 0.013, 9.865, 24.735], ["Al", 0.013, 4.808, 24.735], ["Al", 0.013, 14.923, 24.735], ["Ti", 1.402, 8.947, 27.047], ["Ti", 1.402, 3.889, 27.047], ["Ti", 1.402, 14.004, 27.047], ["Ti", 4.18, 8.947, 27.047], ["Ti", 4.18, 3.889, 27.047], ["Ti", 4.18, 14.004, 27.047], ["Al", 2.791, 11.475, 27.047], ["Al", 2.791, 6.418, 27.047], ["Al", 2.791, 1.36, 27.047], ["Al", 0.013, 11.475, 27.047], ["Al", 0.013, 6.418, 27.047], ["Al", 0.013, 1.36, 27.047], ["W", 0.913, 1.263, 15.492], ["W", 5.537, 3.77, 15.444], ["W", 4.624, 6.292, 15.54], ["W", 3.705, 8.874, 15.535], ["W", 2.795, 11.397, 15.468], ["W", 1.857, 13.912, 15.487], ["W", 3.691, 1.263, 15.493], ["W", 2.759, 3.77, 15.445], ["W", 1.846, 6.292, 15.54], ["W", 0.927, 8.874, 15.535], ["W", 0.017, 11.397, 15.468], ["W", 4.635, 13.911, 15.486], ["W", 1.847, 2.521, 13.225], ["W", 0.926, 5.06, 13.241], ["W", -0.001, 7.588, 13.274], ["W", 4.63, 10.117, 13.249], ["W", 3.708, 12.649, 13.234], ["W", 2.777, 0.0, 13.241], ["W", 4.625, 2.521, 13.225], ["W", 3.704, 5.06, 13.241], ["W", 2.777, 7.588, 13.274], ["W", 1.851, 10.117, 13.249], ["W", 0.93, 12.65, 13.234], ["W", -0.001, 0.0, 13.241], ["W", 2.78, 3.796, 10.999], ["W", 1.852, 6.327, 11.01], ["W", 0.928, 8.848, 11.011], ["W", -0.001, 11.378, 11.002], ["W", 4.632, 13.907, 10.999], ["W", 3.702, 1.264, 10.997], ["W", 0.002, 3.796, 10.999], ["W", 4.63, 6.327, 11.01], ["W", 3.707, 8.848, 11.011], ["W", 2.777, 11.377, 11.002], ["W", 1.854, 13.907, 10.999], ["W", 0.924, 1.264, 10.997], ["Ti", 1.632, 2.63, 17.723], ["Ti", 1.124, 12.611, 17.736], ["Ti", 4.232, 7.587, 17.905], ["Ti", 4.41, 2.631, 17.722], ["Ti", 3.902, 12.61, 17.734], ["Ti", 1.453, 7.588, 17.904], ["Al", 3.001, 5.123, 17.758], ["Al", 2.79, 0.005, 17.7], ["Al", 2.574, 10.051, 17.766], ["Al", 0.222, 5.123, 17.758], ["Al", 0.01, 0.006, 17.699], ["Al", 5.352, 10.05, 17.766], ["Ti", 1.459, 4.137, 20.119], ["Ti", 1.445, 14.231, 20.078], ["Ti", 1.316, 9.183, 20.147], ["Ti", 4.237, 4.141, 20.117], ["Ti", 4.225, 14.237, 20.08], ["Ti", 4.093, 9.185, 20.147], ["Al", 2.797, 6.652, 20.153], ["Al", 2.88, 1.594, 20.064], ["Al", 2.71, 11.695, 20.099], ["Al", 0.019, 6.652, 20.153], ["Al", 0.104, 1.595, 20.064], ["Al", 5.488, 11.694, 20.099], ["Ti", 1.395, 5.693, 22.427], ["Ti", 1.44, 0.635, 22.394], ["Ti", 1.384, 10.761, 22.421], ["Ti", 4.173, 5.695, 22.429], ["Ti", 4.217, 0.64, 22.397], ["Ti", 4.162, 10.762, 22.424], ["Al", 2.763, 8.228, 22.446], ["Al", 2.815, 3.163, 22.418], ["Al", 2.803, 13.288, 22.411], ["Al", 5.541, 8.228, 22.446], ["Al", 0.035, 3.163, 22.418], ["Al", 0.026, 13.288, 22.412]]}, "run_times": ["r²SCAN relaxation of a bulk crystal, in our DFT code (1 atoms): 5 s on 8 vCPUs (AMD EPYC).", "r²SCAN relaxation of a bulk crystal, in our DFT code (2 atoms): 12 s on 16 vCPUs (AMD EPYC).", "r²SCAN relaxation of the bulk crystals on their common plane lattice, in our DFT code (1 atoms): 26 s on 16 vCPUs (AMD EPYC).", "search for the stack's forms with the learned potentials PET-MAD-XS and PET-MAD, 2 runs (120 atoms): 438 to 495 s each on 16 vCPUs (AMD EPYC, Intel Xeon).", "r²SCAN relaxation of the stack, in our DFT code, 3 runs (120 atoms): 650 to 1,121 s each on 16 vCPUs (AMD EPYC 9755, Intel Xeon, Intel Xeon 6975P-C).", "r²SCAN single point, in our DFT code, 4 runs (120 atoms): 379 to 688 s each on one H100.", "r²SCAN relaxation of the stack, in our DFT code, 2 runs (120 atoms): 65 to 207 s each on one H100.", "r²SCAN relaxation of one of the parted halves, in our DFT code, 3 runs (60 atoms): 70 to 249 s each on 16 vCPUs (AMD EPYC, Intel Xeon).", "r²SCAN single point, in our DFT code, 3 runs (60 atoms): 1,551 to 7,051 s each on 16 vCPUs (AMD EPYC, Intel Xeon).", "PBEsol relaxation of a bulk crystal, in our DFT code (1 atoms): 4 s on 8 vCPUs (AMD EPYC).", "PBEsol relaxation of a bulk crystal, in our DFT code (2 atoms): 17 s on 16 vCPUs (AMD EPYC).", "PBEsol single point, in our DFT code, 2 runs (60 atoms): 213 to 280 s each on 16 vCPUs (AMD EPYC, Intel Xeon).", "RPBE relaxation of a bulk crystal, in our DFT code (1 atoms): 5 s on 8 vCPUs (AMD EPYC).", "RPBE relaxation of a bulk crystal, in our DFT code (2 atoms): 25 s on 16 vCPUs (Intel Xeon).", "RPBE single point, in our DFT code, 2 runs (60 atoms): 161 to 714 s each on 16 vCPUs (AMD EPYC, Intel Xeon).", "PBEsol single point, in our DFT code (120 atoms): 887 s on 32 vCPUs (AMD EPYC).", "RPBE single point, in our DFT code (120 atoms): 31 s on one H100.", "r²SCAN transmission in our DFT code, 3 runs (228 atoms): 90 to 396 s each on one H100.", "PBEsol transmission in our DFT code (228 atoms): 142 s on one H100.", "LAK transmission in our DFT code (228 atoms): 144 s on one H100.", "PBEsol+SOC transmission in our DFT code (228 atoms): 603 s on one H100."]}